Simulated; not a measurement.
{"formula": "C23H22O5", "space_group": "P1", "property": "Bader charges", "method": {"name": "r²SCAN+rVV10, with Bader's analysis of the density", "program": "our DFT code", "known_error": "In our tests on over 100 crystals, our DFT code's and VASP's mean charges of an element differed by 0.01 e in the median, and by about 0.3 e at most, in perchlorates, where our DFT code's match a calculation with all the electrons."}, "notes": ["Sites are numbered by element in the order of the structure's list, and are given only where an element's atoms differ by 0.05 e or more.", "A Bader charge is not an oxidation state: in a salt it's usually smaller, and in an alloy it also counts how the atoms share the space.", "Our own script averages the atoms' charges, and gives any maximum of the density on a bond between two like atoms of a non-metal or metalloid to those atoms.", "The remaining notes are on the crystal's structure and ground state.", "In a crystal of molecules, the gap in r²SCAN+rVV10 was typically 35 to 45% narrower than by G₀W₀ in our tests."], "values": {"mean_charges_e": {"C": 0.19, "H": 0.07, "O": -1.19}, "charges_of_unlike_sites_e": {"C1": -0.03, "C2": -0.04, "C3": 0.52, "C4": 0.45, "C5": -0.02, "C6": 0.56, "C7": 0.0, "C8": 0.08, "C9": 0.0, "C10": -0.01, "C11": 0.0, "C12": -0.04, "C13": -0.04, "C14": -0.02, "C15": 0.43, "C16": -0.05, "C17": -0.02, "C18": 1.0, "C19": -0.01, "C20": -0.02, "C21": -0.04, "C22": 1.62, "C23": -0.01, "H1": 0.63, "H2": 0.11, "H3": 0.03, "H4": 0.02, "H5": 0.08, "H6": 0.02, "H7": 0.01, "H8": 0.05, "H9": 0.01, "H10": 0.04, "H11": 0.05, "H12": 0.03, "H13": 0.03, "H14": 0.02, "H15": 0.04, "H16": 0.03, "H17": 0.1, "H18": 0.07, "H19": 0.11, "H20": 0.07, "H21": 0.03, "H22": 0.04, "O1": -1.25, "O2": -1.19, "O3": -1.14, "O4": -1.2, "O5": -1.15}, "mean_basin_volumes_Å3": {"C": 9.0, "H": 6.5, "O": 15.7}}, "structure": {"cell": {"a": 7.644, "b": 8.093, "c": 7.914, "alpha": 70.4, "beta": 78.35, "gamma": 74.2}, "sites": [["C", "1a", 0, 0, 0], ["C", "1a", -0.0049, 0.0678, 0.5513], ["C", "1a", 0.0286, 0.3684, 0.387], ["C", "1a", 0.046, 0.6742, 0.2863], ["C", "1a", 0.091, 0.1987, 0.5094], ["C", "1a", 0.1258, 0.6387, 0.9749], ["C", "1a", 0.1867, 0.7899, 0.2411], ["C", "1a", 0.1947, 0.9029, 0.0395], ["C", "1a", 0.2581, 0.7639, 0.9319], ["C", "1a", 0.334, 0.0187, -0.0057], ["C", "1a", 0.5188, 0.4382, 0.7198], ["C", "1a", 0.5217, 0.1491, 0.3185], ["C", "1a", 0.5805, 0.9854, 0.4488], ["C", "1a", 0.6122, 0.287, 0.269], ["C", "1a", 0.7008, 0.4265, 0.7742], ["C", "1a", 0.7345, 0.9612, 0.5268], ["C", "1a", 0.7715, 0.2667, 0.3452], ["C", "1a", 0.8255, 0.5797, 0.1647], ["C", "1a", 0.8333, 0.0982, 0.4742], ["C", "1a", 0.8728, 0.4055, 0.3009], ["C", "1a", 0.8839, 0.8906, 0.0385], ["C", "1a", 0.9372, 0.1956, 0.9193], ["C", "1a", 0.9628, 0.6967, 0.1169], ["H", "1a", 0.0304, 0.5373, 0.8317], ["H", "1a", 0.0383, 0.9372, 0.6468], ["H", "1a", 0.1526, 0.8782, 0.3268], ["H", "1a", 0.1928, 0.4989, 0.0383], ["H", "1a", 0.2124, 0.1793, 0.5707], ["H", "1a", 0.2688, 0.834, 0.7871], ["H", "1a", 0.2913, 0.12, 0.0654], ["H", "1a", 0.3218, 0.7024, 0.2663], ["H", "1a", 0.3528, 0.0892, 0.85], ["H", "1a", 0.3952, 0.6872, 0.9633], ["H", "1a", 0.4003, 0.1692, 0.2571], ["H", "1a", 0.4653, 0.932, 0.0331], ["H", "1a", 0.4242, 0.3888, 0.8379], ["H", "1a", 0.4565, 0.5775, 0.6524], ["H", "1a", 0.5044, 0.8804, 0.4876], ["H", "1a", 0.5348, 0.3592, 0.6276], ["H", "1a", 0.5604, 0.413, 0.1721], ["H", "1a", 0.6888, 0.5029, 0.8681], ["H", "1a", 0.7426, 0.9365, 0.0126], ["H", "1a", 0.7835, 0.8381, 0.6307], ["H", "1a", 0.7987, 0.473, 0.6573], ["H", "1a", 0.935, 0.7096, 0.3883], ["O", "1a", 0.0237, 0.3077, 0.9038], ["O", "1a", 0.062, 0.6512, 0.815], ["O", "1a", 0.1316, 0.4879, 0.3628], ["O", "1a", 0.6889, 0.6322, 0.0856], ["O", "1a", 0.7735, 0.2385, 0.8618]], "relaxed_in": "r²SCAN+rVV10", "starting_structure": "a measured one from the Crystallography Open Database"}, "ground_state": {"method": "r²SCAN+rVV10", "program": "our DFT code", "energy_above_hull_meV_per_atom": 186, "magnetic_order": "none"}, "notes_on_the_results": {"notes": ["The basins leave out 3% of the cell, where the density is under 0.001 electrons per bohr³.", "The remaining notes are on the crystal's structure and ground state.", "Its volume ends 8% smaller and its cell's c ends 6% shorter than in the measured structure from which it began. The calculation leaves out thermal and zero-point expansion."]}, "run_times": {"this_property": ["Our DFT code, r²SCAN+rVV10 single point with Bader charges (50 atoms, 96 k-points): 37 s on 16 vCPUs (AMD EPYC)."]}}